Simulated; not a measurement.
{"film": "amorphous In–Ga–Zn oxide (In:Ga:Zn = 2:3:1)", "defect": "one H in an oxygen vacancy", "method": "Plane-wave PAW DFT in VASP 6.6.1, with the potentials In_d, Ga_d_GW, Zn, O and H, at 450 eV, in a periodic amorphous cell of about 72 metal atoms, made self-consistent at the one k-point (¼, ¼, ¼). Each run begins with a rough one in PBEsol, which in a charged cell gives a BRMIX warning, as it starts from neutral atoms. Every run is a single point at a structure that r²SCAN relaxed in our DFT code, in a cell that a learned potential had quenched. A defect's structure is a minimum from a search about one site. It needn't be the lowest there, nor its charge the stable one. The cell has one defect for about 100 O, and a uniform background cancels any charge. Its O are matched to the perfect film's by the least movement, which also names any vacant site, and a distance from the defect is from the nearest of that site and its H. r²SCAN and LAK are meta-GGAs, and HSE06 is a screened hybrid. A quadrupole coupling, as NMR sees it, is C_Q = eQV_zz/h, where V_zz is the largest principal value in size of the electric field gradient at the nucleus, with the atoms at rest and no spin. η is that tensor's asymmetry, from 0 to 1, and near 1 the sign of C_Q means little. Q is 2.85783 for ²H, −25.58 for ¹⁷O, 772 for ¹¹⁵In, 107 for ⁷¹Ga and 122 for ⁶⁷Zn, in mb (Pyykkö, Mol. Phys. 116, 1328, 2018), the last good to 8%. The cores are frozen, so their polarisation is left out. The atoms described are any H, any hydroxyl's O, the nearest metal to any H on metal and, where electrons are trapped, the nearby metal or pair of metals whose spheres gain most s electrons in r²SCAN. Beside an H, those must also match the metals that hold the electrons in our DFT code. If that leaves no O or no metal, the most changed one is added, which is that within 4 Å whose 1s level the defect moves most, up or down. In, Ga and Zn count as bonded to O within 2.65, 2.35 and 2.5 Å, and to H within 2.45, 2.2 and 2.25, and H to O within 1.3.", "film's_making": "The film is modelled by 8 cubic, periodic and stoichiometric cells of 174 atoms, with no surface and no hydrogen of their own. A learned potential cooled each from a melt, at 10 K/ps from 1,900 to 700 K, at no pressure. r²SCAN relaxed the cells to zero pressure, though a cube keeps a shear stress of about 1 GPa, and aged them: it put a vacancy (neutral, and +2) or a proton at each O, or a hydride beside each metal atom, relaxed, undid that and relaxed again, and kept any form that was over 0.04 eV lower with no O–O or metal–metal bond. A wider search can still find lower ones. A sputtered or ALD film isn't made so, and its structure may differ.", "known_errors": "Against PySCF's r²SCAN with all electrons in 11 small molecules, the gradients at In, Ga and Zn were on average 10 to 12% too small with the usual potentials, and 2 to 4% with semicore ones, which free the next s and p shells. With either they were about 4% too small at O, and 3% too large at H. In four cells of amorphous InGaZnO₄, semicore potentials raised In's by 10%, Ga's by 9% and Zn's by 4%. No value here is corrected for that. In five defects' cells with the usual potentials, a cutoff of 600 eV or four k-points moved an element's in r²SCAN by under 1% on average. No larger cell was tried, and no second code has repeated a film.", "lab_check": "Against seven measured couplings of Zn, Ga and O in crystalline oxides and hydroxides, r²SCAN's median miss was 20%, which misses our bar of 15%, LAK's 20% and HSE06's 18%. r²SCAN's were 20 to 26% too small at three Ga, 43% at the one Zn, and up to 17% too large at three O. With semicore potentials, which we tried afterwards, its median miss was 18%. We found none at In or H, or in a film.", "series": "Quadrupole couplings: single H atoms in oxygen vacancies in amorphous In–Ga–Zn oxide (In:Ga:Zn = 2:3:1)", "cell": {"name": "cell 1, site 82", "atoms_with_no_defect": "In24 Ga36 Zn12 O102", "side_Å": 13.03, "film's_density_g/cm³": 5.81}, "charge": "+1", "hydrogen_is": "H on metal", "metals_about_the_vacant_site_in_the_perfect_film": "In2GaZn", "atoms_within_4_Å_of_the_defect_or_described_below,_by_their_numbers_in_this_cell,_xyz_in_Å": "the vacant site: 0.25 -0.07 -0.52; H 173: 0.00 0.00 0.00; Ga 30: 1.32 0.32 0.85; In 14: -1.75 -0.74 -0.28; O 101: 2.34 -0.05 -0.66; O 108: -1.16 -0.12 -2.25; Zn 63: 1.87 -1.75 -1.34; O 123: -1.67 -0.19 1.84; In 23: 0.09 1.51 -2.46; O 88: 1.29 2.03 1.44; O 90: 1.48 -0.93 2.24; O 102: -0.92 -2.66 -0.77; O 96: -1.16 2.51 -0.82; O 89: 1.55 2.72 -1.68; In 1: 0.47 3.44 0.09; O 83: 1.09 -2.57 -2.85; In 0: -0.52 -1.35 3.23; O 167: -3.52 0.39 -0.41; O 136: 1.05 0.61 -4.17; O 150: -0.56 -3.15 2.08; O 105: 2.31 -3.27 -0.21; In 5: -3.13 2.43 -0.14; Ga 49: -2.02 -0.84 -3.69; Ga 52: -1.73 -3.53 0.68", "nuclei": [{"nucleus": "²H of atom 173", "is": "an H on metal", "neighbours_(and_how_many_O_each_metal_has)": "Ga at 1.60 Å (3 O), In at 1.92 Å (5 O); nearest O at 2.43 and 2.50 Å", "C_Q_MHz": {"r²SCAN": 0.1, "LAK": 0.103, "HSE06": 0.102}, "η": {"r²SCAN": 0.09, "LAK": 0.09, "HSE06": 0.09}}, {"nucleus": "¹⁷O of atom 101", "is": "the most changed O within 4 Å", "neighbours_(and_how_many_O_each_metal_has)": "Ga at 1.86 Å (3 O), Zn at 1.89 Å (3 O), In at 2.11 Å (5 O)", "from_the_defect_Å": 2.09, "in_the_perfect_film": "Ga at 1.84 Å (4 O), Zn at 2.02 Å (4 O), In at 2.04 Å (5 O)", "moved_from_there_Å": 0.55, "in_the_perfect_film_in_r²SCAN": {"C_Q_MHz": 5.23, "η": 0.45}, "C_Q_MHz": {"r²SCAN": 5.15, "LAK": 4.87, "HSE06": 5.33}, "η": {"r²SCAN": 0.23, "LAK": 0.23, "HSE06": 0.24}}, {"nucleus": "⁷¹Ga of atom 30", "is": "the nearest metal to an H on metal", "neighbours": "O at 1.81, 1.86 and 1.88 Å; H at 1.60 Å; nearest metal Zn at 3.06 Å", "from_the_defect_Å": 1.6, "in_the_perfect_film": "O at 1.80, 1.84, 1.86 and 1.90 Å; nearest metal Zn at 2.79 Å", "moved_from_there_Å": 0.16, "in_the_perfect_film_in_r²SCAN": {"C_Q_MHz": -19.4, "η": 0.55}, "C_Q_MHz": {"r²SCAN": -13.8, "LAK": -13.7, "HSE06": -14.5}, "η": {"r²SCAN": 0.87, "LAK": 0.86, "HSE06": 0.88}}], "other_atoms_within_4_Å": {"columns": "the atom (and its neighbours), its distance from the defect in Å, C_Q in MHz in the perfect film in r²SCAN, the same here in r²SCAN, LAK and HSE06, and η here in r²SCAN", "rows": ["In 14 (5 O and 1 H, was 6 O) 1.92 -183 172 170 182 0.96", "O 108 (In2Ga) 2.24 4.12 5.59 5.20 5.84 0.20", "Zn 63 (3 O, was 4 O) 2.48 30.3 50.6 51.3 51.1 0.42", "O 123 (In3Zn) 2.50 2.54 2.96 2.74 3.14 0.66", "In 23 (5 O, was 6 O) 2.50 -273 -289 -288 -308 0.67", "O 88 (InGaZn) 2.80 5.14 5.02 4.65 5.26 0.69", "O 90 (InGa2) 2.84 5.04 4.90 4.55 5.17 0.42", "O 102 (InGa2) 2.86 4.21 4.41 4.08 4.64 0.46", "O 96 (In4) 2.88 -2.35 -2.32 -2.11 -2.46 0.73", "O 89 (In3) 3.29 -4.41 -4.79 -4.49 -5.02 0.71", "In 1 (6 O) 3.47 96 92 90 97 0.77", "O 83 (InGaZn) 3.52 5.26 5.38 5.04 5.58 0.64", "In 0 (6 O, was 5 O) 3.54 323 365 362 383 0.29", "O 167 (In2Ga) 3.56 5.65 5.84 5.46 6.08 0.31", "O 136 (In2Ga) 3.80 5.31 5.20 4.84 5.42 0.28", "O 150 (In2GaZn) 3.82 3.25 3.13 2.92 3.33 0.28", "O 105 (In2Zn2) 3.82 -1.96 -1.49 -1.37 -1.59 0.28", "In 5 (5 O) 3.97 188 189 185 198 0.40", "Ga 49 (4 O) 3.98 14.6 12.5 12.4 13.0 0.46", "Ga 52 (4 O) 3.99 -18.6 -19.7 -19.7 -20.8 0.25"]}, "run_times": ["r²SCAN ground state, with core levels and field gradients, in VASP, 2 runs (174 atoms): 530 to 921 s each on 16 vCPUs (AMD EPYC).", "LAK ground state, with core levels and field gradients, in VASP (174 atoms): 596 s on 16 vCPUs (Intel Xeon).", "HSE06 ground state, with core levels and field gradients, in VASP (174 atoms): 4,710 s on 16 vCPUs (AMD EPYC)."]}